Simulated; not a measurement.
{"formula": "TiSnO3", "space_group": "I4/m", "property": "point defect", "of": {"defect": "Ti vacancy"}, "method": {"name": "r²SCAN+rVV10 supercell at one k-point, searched from several starting structures in PBEsol, corrected for its size, and set against HSE06's band edges", "program": "VASP 6.6.1, with our DFT code for the band edges and the permittivity, and pydefect 0.10.1 for the correction"}, "notes": ["Each charge's spin was chosen at a k-point that splits degenerate levels, and in PBEsol unless another came close there, so a higher one may be the true one. Only the nearest neighbours are listed, so longer bonds may be left out.", "The remaining notes are on the crystal's structure and ground state.", "The gap in r²SCAN+rVV10 is typically 20 to 30% too narrow, by our tests."], "caution": "Some of these results are doubtful; see the notes after them.", "values": {"stable_charges": null, "transition_levels": null, "formation_energy_with_fermi_level_at_valence_band_top_eV": null, "formation_energy_with_fermi_level_in_mid_gap_eV": null}, "structure": {"cell": {"a": 12.272, "c": 3.739}, "sites": [["Ti", "8h", 0.0366, 0.3563, 0], ["Sn", "8h", 0.3261, 0.3611, 0], ["O", "8h", 0.0541, 0.7581, 0], ["O", "8h", 0.1055, 0.5233, 0], ["O", "8h", 0.1697, 0.2898, 0]], "relaxed_in": "r²SCAN+rVV10", "starting_structure": "a guess, made by putting other elements into another crystal's structure, and relaxing or resizing it with learned potentials"}, "ground_state": {"method": "r²SCAN+rVV10", "program": "our DFT code", "energy_above_hull_meV_per_atom": 55, "magnetic_order": "none"}, "notes_on_the_results": {"notes": ["By its imaginary polar vibration the perfect crystal would distort at 0 K, and these numbers are for the undistorted form.", "Charges from +4 to −4 were calculated, in a supercell of 60 atoms whose images lie 10.3 Å apart. There, at one mean-value k-point, away from Γ, VASP relaxed 47 defect structures with PBEsol, and then, with r²SCAN+rVV10, the best at each charge that the defect held. A relaxation stops, often at its first step in the second functional, once it is predicted to gain under 4 meV more in the first or 8 meV in the second, and that gain is counted. One that runs out of steps may have up to 50 meV left. The size correction (after Kumagai and Oba) uses a static permittivity taken as 28 to over 200 by axis. In our DFT code's perturbation theory with r²SCAN a polar vibration is imaginary, at 48i cm⁻¹, so the crystal has no static permittivity of its own, and that vibration is taken as real and very soft.", "The band edges are HSE06's, by our DFT code, 2.2 eV apart. Aligned by the mean electrostatic potential, HSE06's valence-band top lies 0.27 eV below r²SCAN+rVV10's, and its conduction-band bottom 0.49 eV above r²SCAN+rVV10's, whose gap is 1.40 eV with the supercell's settings. These values leave out spin–orbit coupling, which hardly changes the ground state's gap. Unless it is said below, a deep level stays put while those edges move, so its depth changes by that edge's shift.", "The defect's levels aren't settled, since at a charge of +4, +1 and −1 the whole cell rearranged. Started from the same rearrangement, the perfect supercell gains nothing that matters in PBEsol, so the rearrangement is the defect's own, and reaches too far for this cell.", "The study goes on without counting those runs of the defect, so none of the numbers below is settled. That leaves no calculated state at a charge of +4, though one there may be stable. It may lie far lower, so any formation energy below may be far too high, and any charge beyond those that were calculated is a guess. As the Fermi level rises through the gap, the defect's charge goes from +3 to 0, then −1, then −2, then −4. (+3/0) isn't settled: at a charge of +2, a further electron may well be held like the one before it, but this method can't show by how much. Whatever that state's energy, the charges +3 and +1 cross 0.91 eV above the valence-band top and 1.24 eV below the conduction-band bottom. The charge of 0 may not be stable at all, since the state at a charge of +2 may lie lower. (0/−1) lies 0.57 eV above the valence-band top and 1.59 eV below the conduction-band bottom. (−1/−2) lies 0.70 eV above the valence-band top and 1.45 eV below the conduction-band bottom. (−2/−4) lies 1.24 eV above the valence-band top and 0.92 eV below the conduction-band bottom. It takes more than one electron at once, but there the charge −3 lies 0.04 eV higher with its hole self-trapped (and its self-interaction taken out), so near that a negative U isn't shown.", "At a charge of −4, its 4 nearest O (at first 1.79 to 1.93 Å away) move by 0.1 to 0.5 Å outwards. At a charge of −2, one O atom nearby moves 1.4 Å away from the site, and then has 2 Sn at 1.95 to 2.11 Å. At a charge of −1, with one unpaired electron and 41% of the atoms' spin on one Sn, one O atom nearby moves 1.4 Å away from the site, and then has 2 Sn at 1.95 to 2.10 Å. At a charge of 0, with two unpaired electrons and 40% of the atoms' spin on two Sn, one O atom nearby moves 2.5 Å, and then has 2 Sn at 1.97 to 2.18 Å and 1 Ti at 2.13 Å. At a charge of +3, with one unpaired electron and 42% of the atoms' spin on one Sn, one O atom nearby moves 3.8 Å, and then has 1 O at 1.46 Å, while one other O atom moves 2.1 Å away from the site.", "Formation energy, not settled: 3.42 eV with the Fermi level in mid-gap (3.31 eV at the valence-band top and −0.57 eV at the conduction-band bottom), under the conditions of growth that favour the defect most, with a chemical potential, counted from the element at 0 K, of −4.28 eV for Ti, in equilibrium with elemental Sn, solid SnO₂ from the Materials Project and solid TiO₂ from the Materials Project. Where the energy is below zero, the defect would form until it had moved the Fermi level. These energies put the crystal 55 meV per atom above its competing phases of other formulas, so it is taken as level with them, which narrows the chemical potentials' range or fixes them.", "At a charge of −3 the defect can capture an electron from the conduction-band bottom, which frees 0.96 eV. Its luminescence isn't settled, since its levels aren't, so these numbers are only for information. The atoms then move, by 5.1 amu^½ Å in mass-weighted distance, and give 0.86 eV to phonons, so the emission peaks at 0.10 eV. Of that relaxation, 0.32 eV is the correction for the cell's size, mostly for the ions' polarisation beyond it. The motion and its forces are only those within the cell. By the forces that set off that motion, the phonons' mean energy is 48 meV, and so the Huang–Rhys factor is 18. That makes the band 0.48 eV wide at half its height in the cold, and 0.56 eV at 300 K. The two states' parabolas cross 0.00 eV up, which is the classical barrier to capture without light. Any error in HSE06's gap passes into these energies. This capture is at the level (−3/−4), 1.20 eV above the valence-band top and 0.96 eV below the conduction-band bottom. That isn't among the levels above, since the state at a charge of −3 misses being stable by 0.04 eV where it comes nearest. In that state the hole traps itself. 37% of its orbital is on one Sn, with 25% in all on two O nearby. The Sn's 3 bonds to O, of 2.15 to 2.18 Å, shorten by 0.09 Å.", "At a charge of +4, +2, +1 and −1 at least one starting structure didn't settle, or rearranged the whole cell, and is left out. At a charge of −2 or above, the vacancy's holes can bond the anions around it in many ways. So further starting structures brought those anions together, or moved one towards the empty site. The most promising new structures, if any, were also relaxed in r²SCAN+rVV10, and count where it finds them clearly lower. A still lower one isn't ruled out.", "These further numbers aren't settled. States at a charge of +4, +1 and −1 aren't counted, since the whole cell rearranged. If they are counted, then by r²SCAN+rVV10's own states, at +4, +3, +2, +1, 0, −1, −2, −3 and −4, without the trapped one, (+4/+1) lies 0.24 eV above the valence-band top, (+1/−1) lies 0.68 eV above the valence-band top, (−1/−2) lies 0.98 eV above the valence-band top and (+3/+2) lies 0.51 eV inside the conduction band.", "The remaining notes are on the crystal's structure and ground state.", "Another structure of this formula, one from the Materials Project in space group R-3, lies 28 meV per atom below the crystal."], "on_the_method": {"known_error": "This sort of defect wasn't checked systematically, but donors' levels deeper than 0.1 eV were 0.4 eV from measured ones on average, and anion vacancies' 0.6 eV; formation energies were 0.5 eV off for Schottky and Frenkel pairs, nearly all in halides, and a like calculation of neutral oxygen vacancies was 0.8 eV off."}}, "run_times": {"this_property": ["Our DFT code, r²SCAN single point, 2 runs (20 atoms): 15 s (48 k-points) and 26 s (135 k-points) on 4 vCPUs (AMD EPYC).", "Our DFT code, r²SCAN single point with band energies (20 atoms, 48 k-points, bands at 36 k-points): 6 s on 16 vCPUs (AMD EPYC).", "Our DFT code, r²SCAN single point with band energies (20 atoms, 48 k-points, bands at 8 k-points): 11 s on 4 vCPUs (AMD EPYC).", "Our DFT code, HSE06 single point with band energies (20 atoms, 81 k-points, bands at 3 k-points): 2.7 min on 16 vCPUs (AMD EPYC).", "Our DFT code, r²SCAN single point with band energies (20 atoms, 81 k-points, bands at 4 k-points): 14 s on 4 vCPUs (AMD EPYC).", "Our DFT code, r²SCAN DFPT Γ-point phonons, permittivity and Born charges with their ground state (20 atoms, 81 k-points, further k-points of its own for the field's response): 72 s on 16 vCPUs (AMD EPYC).", "pydefect, finite-size charge corrections, 53 runs: 2 to 6 s each on 4 vCPUs, summing to 2.5 min.", "Its runs, timed or not, include those on the perfect crystal, and any on an element, but not those behind its hull of competing phases."]}}